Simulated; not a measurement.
{"material": "amorphous Si₀.₉Nb₀.₁O₂.₀₅ on Si", "family": "amorphous insulators on silicon, germanium and other cubic channels", "design": {"channel": "Si", "host": "Si", "guest": "Nb", "share": 0.1, "nitrogen": 0}, "what": "one periodic stack of amorphous Si₀.₉Nb₀.₁O₂.₀₅ and Si(001), with two interfaces", "formula": "Nb4O100Si125", "method": "A stack is periodic, with two abrupt interfaces on Si(001), and has no native oxide, interlayer, hydrogen or fixed charge. The insulator has just enough extra anions to take the electrons of the faces' cut bonds. The insulator was melted and quenched between the faces by the learned potential PET-MAD, with every mass set to 25 u, under restraints that keep the channel whole, its back bonds free of anions, the anions apart and the film unpolarised. Then r²SCAN relaxed it for up to about eight steps at one k-point, with the channel's inner planes held, and lined up the two sides by the potentials at their atoms. The insulator's edges are medians over 6 cells of the glass alone, which PET-MAD quenched and r²SCAN relaxed. They are from PBE0 with 1/ε∞ of exact exchange, in one snapshot of PET-MAD's zero-point and 300 K vibrations. The channel's edges are HSE06's at r²SCAN's lattice, with the valence edge raised as spin–orbit coupling raises r²SCAN's. The code is our DFT code, but for the channel's lattice and spin–orbit shift and the glass's ε∞, which are VASP's.", "check_against_measurements": {"summary": "This method failed its check, against internal photoemission from one group on 12 channels and photoemission from seven groups on silicon. Between channels, a change in the insulator's conduction edge over the channel's valence edge was 0.68 eV off (root mean square), where 0.5 was allowed and predicting no change gives 0.70. A change of insulator was 0.69 eV off for electrons, against 0.64, and 0.87 for holes, against 0.92. Without silica, both were about twice as far off as predicting no change. Against internal photoemission, the conduction edges of insulators other than silica lay 0.5 eV too low on silicon, on average, and 0.5 eV too high on germanium. Barriers for holes were 0.7 eV too high on average, and Al₂O₃'s and HfO₂'s on silicon 0.9 to 2.3 eV too high. Nine of the alloy channels weren't compared, SiGe among them. The channel's gap, which the barrier for electrons subtracts, is unchecked, as are the density, the permittivity and the bonds.", "properties": {}}, "caveats": ["The potential feels no long-range field, and it sets where the ions near the interface end up, and so the interface's dipole. Melting eight pairs again in r²SCAN moved their mean barriers by up to 0.7 eV, and the standard errors leave that out.", "A stack has a gap if r²SCAN gives it over 0.3 eV at its one k-point. The others are averaged in, and the mean is unsound if they are the majority.", "By our own rule, a cell is partly crystallised if its cations' strongest Bragg peak is over half a perfect crystal's. Glassy ones have 0.15 to 0.4 of it, and some lie between.", "The hybrid's gaps of these glasses can miss those of real films by about 2 eV either way. Silica's is 9.9 eV against a measured 8.9 (Afanas'ev and Stesmans, 2000)."], "against_photoemission": "This very pair wasn't compared. In the check's SiO₂ on Si, the insulator's conduction edge over the channel's valence edge is 0.11 eV below the median of 3 series of measurements (whose values span 0.2 eV), and the barrier for holes is 1.13 eV above the median of 5 series of measurements (whose values span 0.5 eV). This design may miss by another amount.", "this_stack": {"electron_barrier_ev": 2.432, "hole_barrier_ev": 5.052, "r2scan_gap_at_one_k_point_ev": 1.191}, "mean_of_all_stacks": {"electron_barrier_ev": 2.1, "hole_barrier_ev": 5.392, "percent_with_a_gap": 60.0}, "partly_crystallised": false, "strongest_bragg_peak_of_the_cations": 0.201, "mean_atom_of_the_channel_faces": {"bonds_to_insulator_anions": 2.0, "bonds_to_insulator_cations": 0.0, "bonds_along_the_face": 0.0, "share_with_under_four_bonds": 0.062}, "largest_force_left_ev_angstrom": 0.122, "quench_ps": 13.8, "structure_from_learned_potential": {"lattice_angstrom": [[10.88, 0.0, 0.0], [0.0, 10.88, 0.0], [0.0, 0.0, 32.58]], "sites_fractional": [["Si", 0.0358, 0.0341, 0.4149], ["Si", 0.2412, 0.2409, 0.4198], ["Si", 0.0216, 0.5357, 0.4166], ["Si", 0.234, 0.737, 0.4224], ["Si", 0.5268, 0.0271, 0.415], ["Si", 0.7368, 0.2418, 0.415], ["Si", 0.5308, 0.5281, 0.4174], ["Si", 0.7411, 0.7333, 0.4142], ["Si", 0.1319, 0.3845, 0.3787], ["Si", 0.3773, 0.1309, 0.3765], ["Si", 0.1348, 0.8796, 0.3771], ["Si", 0.3776, 0.6308, 0.3792], ["Si", 0.6305, 0.3842, 0.3748], ["Si", 0.8816, 0.1315, 0.3759], ["Si", 0.6308, 0.8791, 0.3759], ["Si", 0.8808, 0.6307, 0.3724], ["Si", 0.0052, 0.259, 0.335], ["Si", 0.2562, 0.0023, 0.3342], ["Si", 0.006, 0.7591, 0.3337], ["Si", 0.2559, 0.5044, 0.3353], ["Si", 0.503, 0.2551, 0.3344], ["Si", 0.7557, 0.004, 0.3342], ["Si", 0.4999, 0.7544, 0.3352], ["Si", 0.7561, 0.5026, 0.3326], ["Si", 0.125, 0.125, 0.2922], ["Si", 0.375, 0.375, 0.2922], ["Si", 0.125, 0.625, 0.2922], ["Si", 0.375, 0.875, 0.2922], ["Si", 0.625, 0.125, 0.2922], ["Si", 0.875, 0.375, 0.2922], ["Si", 0.625, 0.625, 0.2922], ["Si", 0.875, 0.875, 0.2922], ["Si", 0.0, 0.0, 0.2505], ["Si", 0.25, 0.25, 0.2505], ["Si", 0.0, 0.5, 0.2505], ["Si", 0.25, 0.75, 0.2505], ["Si", 0.5, 0.0, 0.2505], ["Si", 0.75, 0.25, 0.2505], ["Si", 0.5, 0.5, 0.2505], ["Si", 0.75, 0.75, 0.2505], ["Si", 0.125, 0.375, 0.2087], ["Si", 0.375, 0.125, 0.2087], ["Si", 0.125, 0.875, 0.2087], ["Si", 0.375, 0.625, 0.2087], ["Si", 0.625, 0.375, 0.2087], ["Si", 0.875, 0.125, 0.2087], ["Si", 0.625, 0.875, 0.2087], ["Si", 0.875, 0.625, 0.2087], ["Si", 0.0, 0.25, 0.167], ["Si", 0.25, 0.0, 0.167], ["Si", 0.0, 0.75, 0.167], ["Si", 0.25, 0.5, 0.167], ["Si", 0.5, 0.25, 0.167], ["Si", 0.75, 0.0, 0.167], ["Si", 0.5, 0.75, 0.167], ["Si", 0.75, 0.5, 0.167], ["Si", 0.125, 0.125, 0.1252], ["Si", 0.375, 0.375, 0.1252], ["Si", 0.125, 0.625, 0.1252], ["Si", 0.375, 0.875, 0.1252], ["Si", 0.625, 0.125, 0.1252], ["Si", 0.875, 0.375, 0.1252], ["Si", 0.625, 0.625, 0.1252], ["Si", 0.875, 0.875, 0.1252], ["Si", 0.0094, 0.9973, 0.0822], ["Si", 0.2367, 0.2529, 0.081], ["Si", 0.9996, 0.5006, 0.0832], ["Si", 0.2502, 0.7482, 0.082], ["Si", 0.4995, 0.0024, 0.0838], ["Si", 0.7485, 0.2497, 0.0826], ["Si", 0.5005, 0.5009, 0.0833], ["Si", 0.7459, 0.7529, 0.0856], ["Si", 0.0961, 0.3702, 0.0356], ["Si", 0.3752, 0.1287, 0.0431], ["Si", 0.1382, 0.8766, 0.0374], ["Si", 0.3682, 0.6167, 0.04], ["Si", 0.6304, 0.3829, 0.0404], ["Si", 0.8712, 0.1143, 0.0432], ["Si", 0.6215, 0.8731, 0.043], ["Si", 0.8717, 0.6302, 0.0454], ["Si", 0.9226, 0.2533, 0.9917], ["Si", 0.2769, 0.0024, 0.9944], ["Si", 0.9723, 0.7744, 0.0051], ["Si", 0.2552, 0.4714, 0.9982], ["Si", 0.4736, 0.2812, 0.0046], ["Si", 0.7666, 0.9746, 0.0017], ["Si", 0.5247, 0.7213, 0.0036], ["Si", 0.7421, 0.5272, 0.9978], ["O", 0.3577, 0.9596, 0.9538], ["O", 0.1975, 0.529, 0.9561], ["O", 0.7923, 0.2296, 0.817], ["O", 0.7174, 0.0457, 0.9604], ["Nb", 0.6212, 0.0951, 0.4981], ["O", 0.0419, 0.7115, 0.5438], ["O", 0.1785, 0.1792, 0.9], ["Si", 0.8656, 0.9107, 0.4771], ["O", 0.7657, 0.6371, 0.7276], ["O", 0.3313, 0.0195, 0.7072], ["O", 0.4963, 0.4016, 0.8867], ["O", 0.6595, 0.0184, 0.8311], ["Nb", 0.3612, 0.9122, 0.5057], ["O", 0.2891, 0.5815, 0.8624], ["O", 0.4161, 0.545, 0.6035], ["Si", 0.57, 0.2464, 0.6499], ["Si", 0.3693, 0.1621, 0.708], ["O", 0.9044, 0.8948, 0.5237], ["O", 0.6499, 0.7866, 0.8509], ["O", 0.1554, 0.5019, 0.8041], ["O", 0.1255, 0.6352, 0.4337], ["Si", 0.4631, 0.5156, 0.6501], ["Si", 0.4502, 0.8733, 0.9263], ["O", 0.8447, 0.3684, 0.5995], ["O", 0.6326, 0.161, 0.762], ["Si", 0.734, 0.8072, 0.6127], ["Si", 0.6706, 0.9216, 0.8694], ["O", 0.631, 0.6372, 0.428], ["Si", 0.5266, 0.2659, 0.7705], ["Si", 0.361, 0.6629, 0.7177], ["O", 0.5847, 0.5835, 0.6682], ["Si", 0.8293, 0.3682, 0.6486], ["O", 0.7468, 0.7554, 0.6591], ["O", 0.3072, 0.2898, 0.462], ["O", 0.5675, 0.4027, 0.7573], ["O", 0.7187, 0.5048, 0.493], ["O", 0.7814, 0.6007, 0.8753], ["O", 0.2999, 0.8008, 0.4629], ["O", 0.0803, 0.3348, 0.7512], ["Si", 0.9762, 0.8356, 0.5617], ["Si", 0.0395, 0.4235, 0.7885], ["Si", 0.5204, 0.2658, 0.8777], ["O", 0.4919, 0.3708, 0.6458], ["Nb", 0.6665, 0.639, 0.5336], ["Si", 0.288, 0.8989, 0.6825], ["Si", 0.905, 0.463, 0.567], ["O", 0.8354, 0.3704, 0.8849], ["O", 0.3833, 0.7927, 0.892], ["O", 0.0261, 0.999, 0.9217], ["O", 0.875, 0.8196, 0.5971], ["Nb", 0.0826, 0.2472, 0.7017], ["O", 0.9855, 0.973, 0.4566], ["Si", 0.8511, 0.5051, 0.9052], ["Si", 0.1549, 0.938, 0.8216], ["O", 0.0373, 0.1013, 0.7119], ["Si", 0.1268, 0.7924, 0.741], ["O", 0.3564, 0.5517, 0.6835], ["O", 0.8229, 0.5828, 0.5596], ["O", 0.0182, 0.9474, 0.8419], ["O", 0.2821, 0.9219, 0.6331], ["O", 0.2572, 0.2394, 0.6877], ["O", 0.9255, 0.1491, 0.874], ["O", 0.6463, 0.7167, 0.5874], ["O", 0.9967, 0.3391, 0.8266], ["Si", 0.8788, 0.6467, 0.7605], ["Si", 0.2693, 0.1829, 0.8612], ["O", 0.3639, 0.3716, 0.9872], ["O", 0.0903, 0.9171, 0.58], ["O", 0.2472, 0.5746, 0.5455], ["O", 0.0133, 0.6871, 0.9677], ["O", 0.5029, 0.172, 0.6863], ["Si", 0.0967, 0.1243, 0.9359], ["O", 0.6767, 0.7755, 0.5064], ["Si", 0.8341, 0.4184, 0.4833], ["O", 0.6463, 0.1988, 0.8984], ["O", 0.1748, 0.0966, 0.9765], ["O", 0.7842, 0.2909, 0.4601], ["Si", 0.7253, 0.6214, 0.6797], ["O", 0.7833, 0.2701, 0.9697], ["Si", 0.4242, 0.3482, 0.4869], ["O", 0.5632, 0.9438, 0.9034], ["O", 0.7125, 0.2792, 0.6594], ["O", 0.4091, 0.163, 0.8773], ["Si", 0.6112, 0.0514, 0.5812], ["Si", 0.7188, 0.664, 0.8355], ["Si", 0.2644, 0.7239, 0.8741], ["O", 0.2215, 0.8144, 0.8379], ["O", 0.824, 0.7034, 0.8026], ["O", 0.7988, 0.5083, 0.9518], ["O", 0.8338, 0.7923, 0.4485], ["O", 0.4978, 0.9869, 0.4642], ["O", 0.5421, 0.214, 0.9665], ["Si", 0.0932, 0.6143, 0.9345], ["Si", 0.2771, 0.4666, 0.8308], ["O", 0.9101, 0.3833, 0.5243], ["O", 0.9559, 0.3167, 0.6682], ["O", 0.6203, 0.5771, 0.812], ["O", 0.3937, 0.3961, 0.5327], ["O", 0.5177, 0.0057, 0.5416], ["O", 0.2287, 0.0678, 0.8308], ["Si", 0.517, 0.528, 0.781], ["O", 0.0033, 0.2305, 0.9507], ["O", 0.6246, 0.1416, 0.4279], ["O", 0.4895, 0.612, 0.5306], ["O", 0.4738, 0.6334, 0.7491], ["O", 0.7549, 0.0105, 0.4741], ["O", 0.2593, 0.3219, 0.8429], ["O", 0.6275, 0.6196, 0.9926], ["O", 0.1802, 0.7082, 0.6078], ["O", 0.1341, 0.1394, 0.4293], ["O", 0.5018, 0.7763, 0.9586], ["O", 0.9366, 0.478, 0.4525], ["Si", 0.3874, 0.5325, 0.5547], ["O", 0.5539, 0.2435, 0.8232], ["O", 0.3951, 0.2183, 0.7544], ["O", 0.706, 0.1176, 0.5479], ["O", 0.5562, 0.1595, 0.6092], ["O", 0.1518, 0.8547, 0.6964], ["O", 0.4758, 0.457, 0.4574], ["O", 0.9916, 0.731, 0.744], ["O", 0.0428, 0.5029, 0.5829], ["Si", 0.9425, 0.0027, 0.8802], ["O", 0.2647, 0.0323, 0.5014], ["Si", 0.6765, 0.1849, 0.9476], ["O", 0.2335, 0.6843, 0.7434], ["O", 0.8696, 0.8727, 0.9877], ["Si", 0.1279, 0.6196, 0.5709], ["Si", 0.2161, 0.8504, 0.5958], ["O", 0.3133, 0.8447, 0.557], ["O", 0.1572, 0.7213, 0.9083], ["O", 0.9307, 0.5104, 0.7712], ["O", 0.1414, 0.9056, 0.7733], ["O", 0.9982, 0.5342, 0.9071], ["O", 0.6695, 0.9445, 0.6086], ["O", 0.3968, 0.4709, 0.8021], ["Si", 0.6733, 0.1487, 0.81], ["O", 0.8102, 0.5094, 0.663], ["Si", 0.8883, 0.2747, 0.8518], ["O", 0.528, 0.2409, 0.4935], ["O", 0.3863, 0.7904, 0.6929], ["O", 0.8111, 0.9356, 0.886]]}, "structure_after_r2scan": {"lattice_angstrom": [[10.88, 0.0, 0.0], [0.0, 10.88, 0.0], [0.0, 0.0, 32.58]], "sites_fractional": [["Si", 0.0338, 0.0319, 0.4149], ["Si", 0.238, 0.2373, 0.4191], ["Si", 0.0202, 0.5314, 0.4162], ["Si", 0.2308, 0.7328, 0.4213], ["Si", 0.5241, 0.0241, 0.4139], ["Si", 0.7355, 0.2375, 0.4146], ["Si", 0.5299, 0.5255, 0.4173], ["Si", 0.7386, 0.7297, 0.4142], ["Si", 0.1305, 0.3821, 0.3785], ["Si", 0.3745, 0.1289, 0.3761], ["Si", 0.1323, 0.8779, 0.3771], ["Si", 0.3762, 0.6278, 0.3791], ["Si", 0.6299, 0.3821, 0.375], ["Si", 0.8804, 0.1288, 0.3757], ["Si", 0.6298, 0.8763, 0.3758], ["Si", 0.8792, 0.6278, 0.3726], ["Si", 0.0041, 0.2572, 0.3347], ["Si", 0.2539, 0.0002, 0.3338], ["Si", 0.004, 0.757, 0.3336], ["Si", 0.2545, 0.5027, 0.335], ["Si", 0.5021, 0.2538, 0.3342], ["Si", 0.7544, 0.0024, 0.3339], ["Si", 0.4986, 0.7522, 0.335], ["Si", 0.7549, 0.5012, 0.3324], ["Si", 0.125, 0.125, 0.2922], ["Si", 0.375, 0.375, 0.2922], ["Si", 0.125, 0.625, 0.2922], ["Si", 0.375, 0.875, 0.2922], ["Si", 0.625, 0.125, 0.2922], ["Si", 0.875, 0.375, 0.2922], ["Si", 0.625, 0.625, 0.2922], ["Si", 0.875, 0.875, 0.2922], ["Si", 0.0, 0.0, 0.2505], ["Si", 0.25, 0.25, 0.2505], ["Si", 0.0, 0.5, 0.2505], ["Si", 0.25, 0.75, 0.2505], ["Si", 0.5, 0.0, 0.2505], ["Si", 0.75, 0.25, 0.2505], ["Si", 0.5, 0.5, 0.2505], ["Si", 0.75, 0.75, 0.2505], ["Si", 0.125, 0.375, 0.2087], ["Si", 0.375, 0.125, 0.2087], ["Si", 0.125, 0.875, 0.2087], ["Si", 0.375, 0.625, 0.2087], ["Si", 0.625, 0.375, 0.2087], ["Si", 0.875, 0.125, 0.2087], ["Si", 0.625, 0.875, 0.2087], ["Si", 0.875, 0.625, 0.2087], ["Si", 0.0, 0.25, 0.167], ["Si", 0.25, 0.0, 0.167], ["Si", 0.0, 0.75, 0.167], ["Si", 0.25, 0.5, 0.167], ["Si", 0.5, 0.25, 0.167], ["Si", 0.75, 0.0, 0.167], ["Si", 0.5, 0.75, 0.167], ["Si", 0.75, 0.5, 0.167], ["Si", 0.125, 0.125, 0.1252], ["Si", 0.375, 0.375, 0.1252], ["Si", 0.125, 0.625, 0.1252], ["Si", 0.375, 0.875, 0.1252], ["Si", 0.625, 0.125, 0.1252], ["Si", 0.875, 0.375, 0.1252], ["Si", 0.625, 0.625, 0.1252], ["Si", 0.875, 0.875, 0.1252], ["Si", 0.01, 0.996, 0.0822], ["Si", 0.236, 0.2511, 0.0809], ["Si", 0.0002, 0.4992, 0.0833], ["Si", 0.2502, 0.747, 0.0824], ["Si", 0.4985, 0.0024, 0.0841], ["Si", 0.7485, 0.2484, 0.0829], ["Si", 0.5006, 0.4998, 0.0835], ["Si", 0.7471, 0.7507, 0.0858], ["Si", 0.0938, 0.3667, 0.0356], ["Si", 0.3728, 0.1254, 0.0428], ["Si", 0.1359, 0.8715, 0.0373], ["Si", 0.3651, 0.6132, 0.0406], ["Si", 0.6282, 0.3786, 0.0407], ["Si", 0.868, 0.1099, 0.0435], ["Si", 0.6183, 0.8698, 0.0442], ["Si", 0.8706, 0.6252, 0.0453], ["Si", 0.9192, 0.2449, 0.9915], ["Si", 0.2726, 0.9972, 0.995], ["Si", 0.9695, 0.7692, 0.0052], ["Si", 0.2524, 0.4681, 0.9991], ["Si", 0.4702, 0.2784, 0.0049], ["Si", 0.7624, 0.9684, 0.0028], ["Si", 0.5222, 0.7171, 0.0057], ["Si", 0.738, 0.5223, 0.999], ["O", 0.3516, 0.953, 0.954], ["O", 0.1929, 0.5253, 0.9569], ["O", 0.7806, 0.2178, 0.8184], ["O", 0.7084, 0.037, 0.9616], ["Nb", 0.6168, 0.0894, 0.4966], ["O", 0.033, 0.7027, 0.5432], ["O", 0.1711, 0.1585, 0.8993], ["Si", 0.8634, 0.9062, 0.4767], ["O", 0.7575, 0.6164, 0.7259], ["O", 0.3279, 0.0022, 0.7071], ["O", 0.4839, 0.3838, 0.8846], ["O", 0.6554, 0.0009, 0.8308], ["Nb", 0.358, 0.9049, 0.5047], ["O", 0.2904, 0.5661, 0.8624], ["O", 0.409, 0.5393, 0.6017], ["Si", 0.5586, 0.2341, 0.6476], ["Si", 0.3602, 0.1462, 0.7075], ["O", 0.9037, 0.8936, 0.5235], ["O", 0.6445, 0.7686, 0.8512], ["O", 0.1473, 0.4884, 0.8067], ["O", 0.1225, 0.632, 0.4339], ["Si", 0.4543, 0.5032, 0.6477], ["Si", 0.4433, 0.8632, 0.9274], ["O", 0.8509, 0.3477, 0.5996], ["O", 0.6273, 0.1434, 0.7619], ["Si", 0.7258, 0.7934, 0.6117], ["Si", 0.6647, 0.9042, 0.8694], ["O", 0.6283, 0.6355, 0.4296], ["Si", 0.5194, 0.2466, 0.7701], ["Si", 0.3498, 0.6442, 0.7163], ["O", 0.5754, 0.5684, 0.6673], ["Si", 0.8218, 0.3518, 0.6479], ["O", 0.7394, 0.7414, 0.6584], ["O", 0.304, 0.2871, 0.4613], ["O", 0.56, 0.3838, 0.7571], ["O", 0.7205, 0.4982, 0.4923], ["O", 0.7751, 0.5792, 0.8734], ["O", 0.2962, 0.794, 0.4624], ["O", 0.0785, 0.3202, 0.7531], ["Si", 0.9693, 0.8276, 0.5613], ["Si", 0.0331, 0.4101, 0.7896], ["Si", 0.5114, 0.248, 0.8773], ["O", 0.4812, 0.3584, 0.642], ["Nb", 0.6641, 0.627, 0.5331], ["Si", 0.2806, 0.8834, 0.6821], ["Si", 0.9025, 0.4478, 0.567], ["O", 0.8295, 0.3514, 0.8875], ["O", 0.3735, 0.7776, 0.895], ["O", 0.0154, 0.9861, 0.9236], ["O", 0.8662, 0.8075, 0.5958], ["Nb", 0.0715, 0.2308, 0.704], ["O", 0.9823, 0.9695, 0.4562], ["Si", 0.8429, 0.4892, 0.9059], ["Si", 0.15, 0.9186, 0.8215], ["O", 0.0267, 0.0867, 0.7172], ["Si", 0.1161, 0.7753, 0.7399], ["O", 0.3472, 0.5351, 0.6815], ["O", 0.813, 0.5634, 0.5626], ["O", 0.0167, 0.9248, 0.8444], ["O", 0.2753, 0.9092, 0.6331], ["O", 0.2445, 0.2206, 0.6884], ["O", 0.9208, 0.131, 0.8723], ["O", 0.6381, 0.7, 0.5878], ["O", 0.985, 0.3277, 0.8274], ["Si", 0.8694, 0.6291, 0.7588], ["Si", 0.2614, 0.1645, 0.8606], ["O", 0.362, 0.3699, 0.9873], ["O", 0.0826, 0.9069, 0.581], ["O", 0.2417, 0.5703, 0.5434], ["O", 0.0086, 0.6843, 0.9668], ["O", 0.4919, 0.1645, 0.6852], ["Si", 0.0887, 0.1114, 0.9362], ["O", 0.6859, 0.7671, 0.5092], ["Si", 0.8351, 0.41, 0.4825], ["O", 0.6381, 0.1851, 0.8986], ["O", 0.1679, 0.0885, 0.9769], ["O", 0.7833, 0.2829, 0.4602], ["Si", 0.717, 0.6059, 0.6777], ["O", 0.7786, 0.2601, 0.9701], ["Si", 0.4214, 0.344, 0.4858], ["O", 0.5563, 0.9287, 0.9026], ["O", 0.7011, 0.2668, 0.6571], ["O", 0.401, 0.1441, 0.877], ["Si", 0.6039, 0.0377, 0.5798], ["Si", 0.7098, 0.6452, 0.8346], ["Si", 0.2604, 0.7078, 0.8739], ["O", 0.2249, 0.7984, 0.8366], ["O", 0.8125, 0.6845, 0.8009], ["O", 0.7878, 0.4993, 0.9521], ["O", 0.8311, 0.7865, 0.449], ["O", 0.4948, 0.9822, 0.4632], ["O", 0.5372, 0.2112, 0.9664], ["Si", 0.085, 0.6044, 0.9346], ["Si", 0.2716, 0.4495, 0.8318], ["O", 0.9087, 0.3728, 0.5238], ["O", 0.9417, 0.2999, 0.6718], ["O", 0.608, 0.5605, 0.8116], ["O", 0.3893, 0.3917, 0.5316], ["O", 0.5136, 0.9938, 0.5401], ["O", 0.2211, 0.0506, 0.8296], ["Si", 0.5066, 0.5087, 0.7802], ["O", 0.9976, 0.2208, 0.9499], ["O", 0.6218, 0.1382, 0.4279], ["O", 0.4857, 0.6078, 0.5292], ["O", 0.4606, 0.6131, 0.7484], ["O", 0.7508, 0.0039, 0.4736], ["O", 0.2499, 0.3044, 0.8431], ["O", 0.6271, 0.6187, 0.9936], ["O", 0.1745, 0.698, 0.6066], ["O", 0.1307, 0.1375, 0.4303], ["O", 0.4965, 0.772, 0.9609], ["O", 0.9385, 0.4716, 0.4528], ["Si", 0.3821, 0.5285, 0.5526], ["O", 0.5441, 0.2237, 0.8227], ["O", 0.388, 0.1985, 0.7543], ["O", 0.6982, 0.1075, 0.5476], ["O", 0.5446, 0.1432, 0.6082], ["O", 0.1437, 0.8423, 0.6962], ["O", 0.4761, 0.4534, 0.4574], ["O", 0.98, 0.7157, 0.7421], ["O", 0.0399, 0.493, 0.5821], ["Si", 0.9369, 0.9856, 0.8809], ["O", 0.262, 0.0254, 0.5005], ["Si", 0.6704, 0.1765, 0.948], ["O", 0.2208, 0.6649, 0.7414], ["O", 0.8663, 0.868, 0.9886], ["Si", 0.1218, 0.611, 0.5693], ["Si", 0.2104, 0.8405, 0.5948], ["O", 0.3067, 0.8391, 0.5562], ["O", 0.1452, 0.7051, 0.9048], ["O", 0.9259, 0.4954, 0.7705], ["O", 0.1301, 0.8844, 0.7737], ["O", 0.9893, 0.519, 0.9094], ["O", 0.6612, 0.9308, 0.6076], ["O", 0.3872, 0.4495, 0.8012], ["Si", 0.6659, 0.1317, 0.81], ["O", 0.8007, 0.4944, 0.6601], ["Si", 0.8796, 0.2594, 0.8527], ["O", 0.5234, 0.2355, 0.4937], ["O", 0.3766, 0.7731, 0.6927], ["O", 0.8049, 0.9188, 0.8863]]}, "definitions": "The barrier for holes is the channel's valence edge less the insulator's, and that for electrons is the insulator's conduction edge less the channel's. By our own rule, the glass's valence edge passes over one filled level for every 20 anions, which in oxides usually puts it 0.2 to 0.7 eV under the highest, and with nitrogen can put it further. Its conduction edge passes over up to as many empty levels that are spread over fewer than ten atoms.", "run_times": ["r²SCAN and HSE06 on the channel's crystal in our DFT code (8 atoms): 26 s on 16 vCPUs (Intel Xeon).", "melt, quench and vibrations of the glass with PET-MAD, 6 runs (113 atoms): 2,603 to 3,051 s each on 4 vCPUs (AMD EPYC).", "r²SCAN relaxation of the glass in our DFT code, 6 runs (113 atoms): 96 to 999 s each on 16 vCPUs (AMD EPYC, Intel Xeon).", "levels of the glass in our DFT code, once with HSE06 and twice with dielectric-dependent PBE0, 6 runs (113 atoms): 192 to 512 s each on 16 vCPUs (AMD EPYC, Intel Xeon).", "melt and quench of the insulator on the channel with PET-MAD, 10 runs (229 atoms): 952 to 2,413 s each on 16 vCPUs (AMD EPYC).", "r²SCAN relaxation of the stack in our DFT code, 10 runs (229 atoms): 85 to 433 s each on 16 vCPUs (AMD EPYC, Intel Xeon)."]}